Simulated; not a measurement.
{"formula": "KLiPtBr6", "space_group": "P312", "property": "effective masses", "method": {"name": "r²SCAN+rVV10 without spin–orbit coupling or phonons, as the bare bands' conductivity masses, averaged over each edge's carriers at 300 K", "program": "The DFT code and BoltzTraP2 26.3.1"}, "notes": ["A carrier's mass is the harmonic mean over directions.", "The distance to the next band is the least at one k-point, among the states within 0.1 eV of the edge.", "Spin–orbit coupling on its heavy atoms can change the masses markedly.", "Coordinates of k are in the reciprocal axes of the conventional cell.", "The remaining notes are on the crystal's structure and ground state.", "In our tests on compounds of Rh, Ir, Pd, Pt or Au with oxygen or a halogen, the gap in r²SCAN+rVV10 was typically 30 to 50% narrower than HSE06's, which may itself be too wide.", "With spin–orbit coupling a gap in r²SCAN+rVV10 is usually too narrow, so it needn't be nearer the real one than the gap without."], "caution": "Some of these results are doubtful; see the notes after them.", "structure": {"cell": {"a": 6.677, "c": 7.104}, "sites": [["K", "1a", 0, 0, 0], ["Li", "1d", "1/3", "2/3", 0.5], ["Pt", "1f", "2/3", "1/3", 0.5], ["Br", "6l", 0.3746, 0.0208, 0.7029]], "relaxed_in": "r²SCAN+rVV10", "starting_structure": "a calculated one from the Alexandria database"}, "values": {"electron_mass_mₑ": 4.2, "electron_masses_by_direction_mₑ": {"in the ab plane": 5.3, "along c": 2.9}, "electron_density_of_states_mass_mₑ": 6.8, "effective_density_of_conduction_states_at_300_K_per_cm3": 4.5e+20, "conduction_bottom_at": "near k = (0.67, −0.33, 0.28)", "distance_to_the_next_conduction_band_eV": 0.09, "hole_mass_mₑ": 3.5, "hole_masses_by_direction_mₑ": {"in the ab plane": 4.7, "along c": 2.3}, "hole_density_of_states_mass_mₑ": 5.8, "effective_density_of_valence_states_at_300_K_per_cm3": 3.5e+20, "valence_top_at": "near k = (0.33, 0.33, 0.01)", "distance_to_the_next_valence_band_eV": 0.06}, "ground_state": {"method": "r²SCAN+rVV10", "program": "dft", "energy_above_hull_meV_per_atom": 69, "magnetic_order": "none"}, "notes_on_the_results": {"on_the_method": {"known_error": "We have no test on bands as narrow as its electrons' and holes', whose masses depend strongly on the functional, and whose real carriers often hop as small polarons."}}, "run_times": {"this_property": ["r²SCAN+rVV10 single point with band energies, 2 runs (9 atoms, 4×4×4 k-mesh): 12 s (bands at 2 k-points) and 21 s (bands at 34 k-points) on 4 vCPUs (Intel Xeon).", "r²SCAN+rVV10 single point with band energies, 3 runs (9 atoms, 4×4×4 k-mesh): from 13 s (bands at 167 k-points) to 27 s (bands at 320 k-points) on 16 vCPUs (Intel Xeon), summing to 60 s.", "BoltzTraP2, band interpolation and Boltzmann transport (9 atoms, 7 bands, 165 irreducible k-points): 4 s on 4 vCPUs (Intel Xeon).", "Together these used 18 vCPU-minutes."]}}